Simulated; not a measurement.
{"material": "amorphous Zn₅₄Ga₂₉Al₁₇ oxide", "nominal_atomic_percent": {"Al": 7.62, "Ga": 13.0, "O": 55.16, "Zn": 24.22}, "how_its_cells_were_made": "The learned potential PET-MAD-S 1.6 cooled 6 melts of about 97 atoms (starting temperature 3000 to 3700 K) at 66 to 230 K/ps, with its pressure corrected to DFT's, to 45% of their starting temperature, and then to 300 K in a few ps. VASP, in r²SCAN+rVV10 without spin, then relaxed each glass's atoms and volume at 0 K. Springs kept the hot anions from pairing. So fast a quench leaves more disorder than a real glass has, and the composition may really crystallise or unmix.", "cell": "Number 3 of 6. One cell's values scatter about the glass's.", "atoms_in_the_cell": {"Al": 7, "Ga": 13, "O": 53, "Zn": 23}, "structure": {"method": "A learned potential's quench, last relaxed in r²SCAN+rVV10 by our DFT code.", "cubic_cell_side_angstrom": 10.579, "positions_angstrom": {"Al": [[2.62, 0.72, 10.21], [4.09, 1.67, 5.19], [7.17, 8.79, 8.59], [9.38, 3.45, 2.85], [4.3, 7.3, 8.4], [1.98, 8.82, 9.97], [9.36, 8.64, 0.41]], "Ga": [[2.5, 6.82, 3.52], [1.37, 2.91, 4.56], [5.8, 10.19, 3.75], [9.68, 2.07, 7.76], [0.07, 6.17, 1.6], [5.54, 5.64, 2.19], [7.03, 1.37, 8.96], [5.04, 4.76, 5.26], [7.18, 0.01, 1.48], [5.94, 4.61, 8.17], [10.21, 8.66, 3.62], [3.23, 3.17, 1.61], [1.93, 0.58, 7.24]], "O": [[2.2, 10.12, 8.85], [6.56, 4.92, 6.43], [2.41, 1.89, 5.69], [2.2, 2.57, 2.95], [5.26, 6.02, 9.15], [3.66, 8.27, 3.59], [9.11, 9.82, 4.56], [0.26, 8.44, 10.02], [4.17, 4.32, 7.06], [9.2, 3.02, 1.18], [7.87, 8.18, 10.09], [9.26, 5.09, 6.18], [4.72, 1.11, 6.72], [4.19, 0.44, 3.96], [1.18, 4.47, 5.46], [4.55, 6.81, 1.26], [2.38, 9.73, 6.14], [10.3, 2.28, 3.87], [10.16, 5.04, 2.96], [7.85, 3.86, 3.66], [7.24, 5.73, 1.51], [1.03, 7.47, 4.53], [7.2, 10.45, 8.0], [7.71, 5.04, 8.99], [3.42, 5.53, 4.49], [1.06, 1.39, 0.36], [1.08, 6.47, 7.38], [8.73, 1.93, 9.31], [5.04, 3.04, 4.62], [0.14, 0.85, 6.94], [9.8, 7.82, 1.91], [2.54, 4.24, 0.3], [10.56, 3.53, 8.6], [2.52, 1.91, 8.68], [1.84, 6.55, 1.85], [0.97, 9.96, 3.19], [5.05, 3.79, 1.84], [5.82, 2.85, 8.9], [7.93, 7.91, 7.3], [5.39, 8.67, 8.46], [8.45, 2.13, 6.4], [8.9, 7.25, 4.35], [8.92, 10.26, 0.98], [2.86, 9.69, 0.64], [2.82, 7.36, 9.44], [3.81, 7.17, 6.69], [6.06, 9.13, 5.26], [3.75, 1.72, 0.58], [10.27, 5.64, 10.49], [5.91, 6.01, 4.01], [6.95, 0.97, 3.09], [6.03, 9.29, 2.13], [6.51, 1.01, 0.12]], "Zn": [[1.81, 7.99, 6.43], [4.08, 2.56, 7.85], [9.68, 1.34, 0.35], [2.69, 5.43, 6.4], [6.96, 6.4, 10.31], [4.2, 8.72, 1.64], [0.47, 6.68, 9.13], [7.94, 6.02, 3.3], [9.04, 4.11, 10.11], [10.35, 5.92, 4.79], [5.44, 2.59, 0.27], [2.59, 9.85, 4.22], [5.42, 9.99, 6.98], [1.45, 3.18, 9.78], [3.08, 6.05, 0.33], [6.3, 2.77, 3.18], [1.12, 1.0, 2.3], [7.95, 3.75, 5.61], [8.01, 8.57, 5.51], [9.51, 0.94, 5.21], [8.13, 6.07, 7.32], [0.25, 4.66, 7.15], [4.87, 7.54, 4.99]]}}, "density": {"method": "The volume that VASP's r²SCAN+rVV10 gave after the learned potential's quench.", "known_error": "It was 4% from the measured density (root mean square) in 45 oxide glasses and dense films.", "g_per_cm3": 4.83}, "thermal_conductivity": {"method": "Calculated by the harmonic theory of Allen and Feldman, in r²SCAN+rVV10 without spin, by our plane-wave PAW DFT code. That relaxed the cell's atoms again at its volume, to 0.003 eV/Å, and found its force constants by perturbation theory, at 500 eV and Γ. They were interpolated to 4×4×4 wavevectors, with the long-ranged forces of the Born charges. A mode's diffusivity sums its couplings to the others by the heat flux, and we gave that sum's delta function a Gaussian's standard deviation of 1.1 meV, which is four spacings of the lower half of the modes. The modes have Bose–Einstein statistics, and the structure is frozen at every temperature. Anharmonicity, the long free paths of sound waves, any electrons' heat and a film's interfaces are left out.", "known_error": "It usually reads low, and it failed its check on films. For about 55 bulk oxide glasses at room temperature, it gave a median 0.8 of the measured value, and 0.65 to 1.1 for eight in ten. About a quarter of those were measured as diffusivities, which we multiplied by our own heat capacities. For 19 oxide and nitride films the median was 0.8 too, but that range was 0.5 to 1.6, and it predicted the changes between one laboratory's films no better than assuming none. In–Zn and In–Ga–Zn oxides read 0.45 to 0.75, and no oxide of Hf or Zr could be checked. Other temperatures are nearly unchecked, and the cold values can be much lower still, as Si₃N₄'s was at 100 K.", "at_300_k_w_per_m_k": 0.759, "along_x_y_and_z_at_300_k_w_per_m_k": [0.722, 0.761, 0.793], "by_temperature_w_per_m_k": {"100 K": 0.448, "150 K": 0.576, "200 K": 0.66, "250 K": 0.718, "300 K": 0.759, "400 K": 0.81, "500 K": 0.839, "600 K": 0.856}}, "dielectric_response": {"method": "Perturbation theory in r²SCAN+rVV10 by our DFT code, on a shifted 2×2×2 mesh, with the ions' part from the harmonic modes at Γ. One soft mode can dominate that part in a cell.", "known_error": "These weren't themselves checked against measurements. In 356 oxide cells both constants were a median 2% above those of a method in VASP, whose static constant erred by about 25% against measured oxides. That one was 1.6 to 1.8 times too high for five of nine films with much La or Zr, and only 0.4 to 0.6 of the four highest measured constants, those of Nb₂O₅, SrTa₂O₆, LaLuO₃ and a bismuth borate.", "electronic_dielectric_constant": 3.52, "static_dielectric_constant": 10.6, "mean_born_charges_e": {"Al": 2.7, "Ga": 2.81, "O": -1.94, "Zn": 2.06}}, "notes_on_the_results": {"remarks": ["1 of the 6 melts showed Bragg peaks at first, and ended amorphous only when cooled again, faster."]}, "run_times": ["r²SCAN+rVV10 relaxation, perturbation theory with a field and Allen–Feldman sums in our DFT code (96 atoms): 581 s on 16 vCPUs (AMD EPYC)."]}